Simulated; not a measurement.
{"formula": "ZrTi3Fe4", "space_group": "P4/mmm", "property": "magnetic ground state among collinear orders", "method": {"name": "r²SCAN", "program": "dft", "known_error": "On metals of V to Ni other than oxides and halides in our tests, it told rightly whether a magnet has a net moment or is an antiferromagnet in 82 of 96, made strong magnets' net moments 14% too large on average, and gave moments to 13 of 22 that have no magnetic order. Its competing phases and elements may have used any of our builds. Put on one zero, their energies agreed within 0.13 meV per atom in nine of ten, but about one magnetic run in fifty ended in another state."}, "notes": ["The moments are spins alone, and a site's is that within a sphere whose radius is about 0.4 of its atom's shortest bond.", "A label such as Ti1 counts that element's sites, in the structure's order.", "Moments that are too large can reverse the polarisation's sign, as they do in iron.", "r²SCAN puts the magnetic metals Cr, Fe and Co too low in energy beside many of their compounds, so one that has been made can seem unstable, most of all where that element is among its competing phases.", "In our tests r²SCAN made most magnetic metals' net moments too large, a few by over half. A weak moment can be several times too large, and even a large one may not be real."], "caution": "Some of these results are doubtful; see the notes after them.", "values": {"magnetic_order": "ferrimagnetic", "kind_of_order_is_decided_in_this_method": true, "net_moment_μB_per_formula_unit": 2.56, "magnetisation_T": 0.26, "site_moments_μB": {"Zr": -0.48, "Ti1": -0.95, "Ti2": -1.03, "Ti3": -0.94, "Fe": 2.01}, "spin_polarisation_at_fermi_level_percent": -19, "list_of_orders": [{"order": "the ground state's order (spins opposed in all of the Fe–Ti1 pairs at 2.62 Å, none of the Fe–Fe pairs at 2.95 Å and none at 3.06 Å)", "energy_meV_per_magnetic_atom": 0}, {"order": "spins opposed in all of the Fe–Fe pairs at 2.95 Å and none at 3.06 Å (no moment on Ti and 1.2 μB on Fe)", "energy_meV_per_magnetic_atom": 47}, {"order": "parallel spins on Fe with the smaller Fe opposed (no moment on Ti and 0.2 μB on only half of the Fe)", "energy_meV_per_magnetic_atom": 63}]}, "structure": {"cell": {"a": 4.333, "c": 6.126}, "sites": [["Zr", "1a", 0, 0, 0], ["Ti", "1b", 0, 0, 0.5], ["Ti", "1c", 0.5, 0.5, 0], ["Ti", "1d", 0.5, 0.5, 0.5], ["Fe", "4i", 0, 0.5, 0.2596]], "relaxed_in": "r²SCAN", "starting_structure": "a calculated one from the Alexandria database"}, "ground_state": {"method": "r²SCAN", "program": "dft", "energy_above_hull_meV_per_atom": 76}, "notes_on_the_results": {"notes": ["By their coarse meshes of k-points, the list's energies can be several meV off.", "The polarisation is averaged over about 0.1 eV, and is negative since it favours the minority spin.", "Spins are opposed in all of the Fe–Ti2 pairs at 2.69 Å and in none of the Fe–Fe pairs at 2.95 Å.", "This is the lowest state found from 25 collinear starts. The list's distances and energies, per magnetic atom, are from rougher runs with fewer k-points, on one structure close to the final one. With the two compared states relaxed and with the full k-points, this state lies 12.1 meV per magnetic atom below the state without moments. The atoms that count as magnetic here are 1/3 of the Ti and all of the Fe."]}}